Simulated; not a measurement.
{"formula": "La2MnInSe5", "space_group": "Cmc2_1", "property": "altermagnetism and spin splitting", "method": {"name": "r²SCAN+rVV10", "program": "dft", "known_error": "Its classing of a given order agreed with a second analysis for all 137 antiferromagnets in our tests, so it is as sure as the calculated order and structure."}, "notes": ["These values belong to the calculated collinear order, which may well not be the real one, and another order would have others.", "The remaining notes are on the crystal's structure and ground state.", "r²SCAN+rVV10 can give a metal moments that are too large, or that the real one lacks, and can choose the wrong order."], "caution": "Some of these results are doubtful; see the notes after them.", "values": {"is_altermagnet": false, "largest_spin_moment_within_a_sphere_μB": 4.12, "best_other_order_less_best_altermagnet_meV_per_magnetic_atom": -1.2}, "structure": {"cell": {"a": 4.166, "b": 17.356, "c": 12.508}, "sites": [["La", "4a", 0, 0.1182, 0], ["La", "4a", 0, 0.1235, 0.354], ["Mn", "4a", 0, 0.4304, 0.1097], ["In", "4a", 0, 0.1845, 0.689], ["Se", "4a", 0, 0.0054, 0.682], ["Se", "4a", 0, 0.3022, 0.0065], ["Se", "4a", 0, 0.305, 0.3416], ["Se", "4a", 0, 0.3392, 0.6753], ["Se", "4a", 0, 0.4983, 0.9282]], "relaxed_in": "r²SCAN+rVV10", "starting_structure": "a calculated one from the Alexandria database"}, "ground_state": {"method": "r²SCAN+rVV10", "program": "dft", "energy_above_hull_meV_per_atom": 75, "magnetic_order": "antiferromagnetic"}, "notes_on_the_results": {"notes": ["In the calculated order, spins are parallel out to 8.33 Å, and opposed in all of the Mn–Mn pairs at 8.92 Å and in all at 9.09 Å. The real crystal's pattern can be another.", "It isn't an altermagnet, since a translation takes one spin's atoms to the other's, which makes the two spins' bands the same at every k-point. Of the orders that were searched, the best altermagnet lies within 4 meV per Mn of it, which is too close to rank. That compares the best order of each sort on the structure and k-points of the search's rougher runs, and so leaves out what each gains by relaxing.", "The remaining notes are on the crystal's structure and ground state.", "The ground state's bands, in r²SCAN+rVV10, touch or overlap only slightly, and that functional can close a real gap."]}}